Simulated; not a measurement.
{"material": "amorphous B₆₀Si₄₀ oxide", "nominal_atomic_percent": {"B": 22.22, "O": 62.96, "Si": 14.81}, "how_its_cells_were_made": "The learned potential PET-MAD-S 1.6 cooled 6 melts of about 99 atoms (starting temperature 4100 to 4500 K) at 110 to 120 K/ps, with its pressure corrected to DFT's, to 45% of their starting temperature, and then to 300 K in a few ps. VASP, in r²SCAN+rVV10 without spin, then relaxed each glass's atoms and volume at 0 K. Springs kept the hot anions from pairing. So fast a quench leaves more disorder than a real glass has, and the composition may really crystallise or unmix.", "cell": "Number 6 of 6. One cell's values scatter about the glass's.", "atoms_in_the_cell": {"B": 22, "O": 61, "Si": 14}, "structure": {"method": "A learned potential's quench, last relaxed in r²SCAN+rVV10 by our DFT code.", "cubic_cell_side_angstrom": 11.059, "positions_angstrom": {"B": [[4.15, 4.18, 3.23], [0.94, 5.31, 10.12], [10.57, 8.75, 7.47], [5.57, 3.25, 6.15], [4.77, 5.73, 6.57], [9.45, 1.66, 6.44], [6.76, 9.89, 6.57], [2.15, 0.74, 5.33], [6.7, 7.67, 8.84], [6.78, 2.87, 9.43], [10.91, 0.53, 4.55], [8.17, 9.14, 4.72], [5.27, 10.36, 0.76], [9.11, 2.28, 8.84], [7.5, 2.32, 4.87], [3.25, 0.66, 0.5], [0.13, 2.89, 9.9], [1.82, 9.72, 10.66], [1.18, 10.06, 8.29], [10.81, 5.01, 5.23], [2.79, 2.6, 2.0], [1.85, 1.39, 8.77]], "O": [[3.2, 0.01, 5.75], [1.16, 0.15, 4.58], [9.91, 5.69, 4.47], [7.31, 6.1, 4.47], [4.91, 6.5, 5.45], [2.97, 2.17, 8.65], [5.02, 2.19, 6.78], [7.6, 8.99, 5.94], [2.12, 2.12, 5.5], [5.52, 10.06, 6.06], [7.94, 10.29, 4.01], [0.78, 9.21, 7.28], [3.82, 6.91, 1.1], [7.21, 10.53, 7.7], [7.84, 8.36, 9.08], [9.68, 9.73, 7.8], [3.32, 4.17, 4.33], [8.58, 8.73, 0.84], [1.03, 9.54, 9.56], [0.66, 4.22, 4.6], [1.72, 0.22, 8.03], [6.48, 10.28, 0.16], [0.78, 1.77, 9.51], [6.33, 3.02, 5.03], [1.67, 6.03, 11.03], [3.91, 3.38, 2.14], [8.57, 6.2, 10.81], [10.34, 0.96, 5.71], [1.79, 2.61, 2.93], [4.75, 9.29, 1.4], [5.32, 4.49, 6.67], [4.47, 0.14, 8.18], [6.68, 6.32, 8.94], [5.48, 2.45, 9.37], [9.81, 2.88, 9.85], [9.01, 5.26, 8.41], [10.21, 0.43, 3.39], [9.8, 1.84, 7.74], [7.85, 1.78, 3.66], [8.29, 2.23, 5.98], [7.76, 2.1, 8.88], [1.93, 8.68, 0.49], [10.17, 7.45, 7.35], [0.78, 3.98, 10.38], [10.84, 5.04, 6.59], [2.61, 1.76, 0.94], [8.64, 6.52, 2.27], [5.24, 4.99, 3.22], [8.99, 8.16, 4.24], [6.44, 7.25, 0.81], [2.53, 10.87, 10.78], [5.56, 8.32, 8.49], [7.12, 4.07, 9.99], [8.42, 0.23, 1.57], [4.58, 0.47, 0.72], [3.3, 7.63, 9.65], [5.46, 7.56, 3.18], [4.07, 6.26, 7.61], [0.45, 5.92, 9.0], [3.45, 8.93, 7.32], [8.69, 10.63, 10.03]], "Si": [[5.12, 7.73, 1.62], [2.66, 7.3, 0.03], [8.73, 6.6, 3.88], [1.94, 3.29, 4.4], [4.51, 1.76, 8.27], [4.06, 7.75, 8.24], [5.74, 6.26, 4.09], [10.37, 5.93, 7.85], [4.12, 10.34, 6.84], [8.07, 10.22, 0.41], [8.61, 0.43, 3.15], [7.88, 5.43, 9.56], [8.33, 9.85, 8.65], [8.07, 7.19, 0.92]]}}, "density": {"method": "The volume that VASP's r²SCAN+rVV10 gave after the learned potential's quench.", "known_error": "It was 4% from the measured density (root mean square) in 45 oxide glasses and dense films.", "g_per_cm3": 1.97}, "thermal_conductivity": {"method": "Calculated by the harmonic theory of Allen and Feldman, in r²SCAN+rVV10 without spin, by our plane-wave PAW DFT code. That relaxed the cell's atoms again at its volume, to 0.003 eV/Å, and found its force constants by perturbation theory, at 500 eV and Γ. They were interpolated to 4×4×4 wavevectors, with the long-ranged forces of the Born charges. A mode's diffusivity sums its couplings to the others by the heat flux, and we gave that sum's delta function a Gaussian's standard deviation of 1.9 meV, which is four spacings of the lower half of the modes. The modes have Bose–Einstein statistics, and the structure is frozen at every temperature. Anharmonicity, the long free paths of sound waves, any electrons' heat and a film's interfaces are left out.", "known_error": "It usually reads low, and it failed its check on films. For about 55 bulk oxide glasses at room temperature, it gave a median 0.8 of the measured value, and 0.65 to 1.1 for eight in ten. About a quarter of those were measured as diffusivities, which we multiplied by our own heat capacities. For 19 oxide and nitride films the median was 0.8 too, but that range was 0.5 to 1.6, and it predicted the changes between one laboratory's films no better than assuming none. In–Zn and In–Ga–Zn oxides read 0.45 to 0.75, and no oxide of Hf or Zr could be checked. Other temperatures are nearly unchecked, and the cold values can be much lower still, as Si₃N₄'s was at 100 K.", "cautions": ["Some of these results are doubtful; see the notes after them."], "at_300_k_w_per_m_k": 0.675, "along_x_y_and_z_at_300_k_w_per_m_k": [0.719, 0.715, 0.591], "by_temperature_w_per_m_k": {"100 K": 0.329, "150 K": 0.448, "200 K": 0.541, "250 K": 0.615, "300 K": 0.675, "400 K": 0.766, "500 K": 0.831, "600 K": 0.877}, "notes_on_the_results": {"cautions": ["In this cell, some interpolated modes away from Γ are imaginary, and are left out."]}}, "dielectric_response": {"method": "Perturbation theory in r²SCAN+rVV10 by our DFT code, on a shifted 2×2×2 mesh, with the ions' part from the harmonic modes at Γ. One soft mode can dominate that part in a cell.", "known_error": "These weren't themselves checked against measurements. In 356 oxide cells both constants were a median 2% above those of a method in VASP, whose static constant erred by about 25% against measured oxides. That one was 1.6 to 1.8 times too high for five of nine films with much La or Zr, and only 0.4 to 0.6 of the four highest measured constants, those of Nb₂O₅, SrTa₂O₆, LaLuO₃ and a bismuth borate.", "electronic_dielectric_constant": 2.11, "static_dielectric_constant": 3.47, "mean_born_charges_e": {"B": 2.25, "O": -1.56, "Si": 3.24}}, "run_times": ["r²SCAN+rVV10 relaxation, perturbation theory with a field and Allen–Feldman sums in our DFT code (97 atoms): 347 s on 16 vCPUs (AMD EPYC)."]}